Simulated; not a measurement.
{"formula": "MnS", "space_group": "P6_3mc", "property": "effective masses", "method": {"name": "r²SCAN without spin–orbit coupling or phonons, as the bare bands' conductivity masses, averaged over each edge's carriers at 300 K", "program": "The DFT code and BoltzTraP2 26.3.1", "known_error": "We have no test on magnets or on bands as narrow as its holes', whose masses depend strongly on the functional, and whose real carriers often hop as small polarons."}, "notes": ["A carrier's mass is the harmonic mean over directions.", "The distance to the next band is the least at one k-point, among the states within 0.1 eV of the edge.", "The masses are averaged over magnetic domains.", "The moments are held in their order, which a real crystal may have lost at 300 K. Another order, even of nearly the same energy, can halve or double a heavy mass.", "The magnetic cell is 4 times as large as the crystal's primitive cell. That folds the bands, so the next band can be the same one, brought from another wavevector.", "The remaining notes are on the crystal's structure and ground state.", "r²SCAN can choose the wrong magnetic order, or give one to a crystal that really has none."], "caution": "The crystal's structure or ground state is in some doubt; see the notes after the results.", "structure": {"cell": {"a": 3.92, "c": 6.426}, "sites": [["Mn", "2b", "1/3", "2/3", 0], ["S", "2b", "1/3", "2/3", 0.3744]], "relaxed_in": "r²SCAN", "starting_structure": "a calculated one from the Materials Project"}, "values": {"electron_mass_mₑ": 2.0, "electron_masses_by_direction_mₑ": {"in the ab plane": 1.5, "along c": 5.4}, "electron_density_of_states_mass_mₑ": 3.2, "effective_density_of_conduction_states_at_300_K_per_cm3": 1.4e+20, "distance_to_the_next_conduction_band_of_its_spin_eV": 0.0, "hole_mass_mₑ": 3.9, "hole_masses_by_direction_mₑ": {"in the ab plane": 3.8, "along c": 4.0}, "hole_density_of_states_mass_mₑ": 6.6, "effective_density_of_valence_states_at_300_K_per_cm3": 4.3e+20, "distance_to_the_next_valence_band_of_its_spin_eV": 0.0}, "ground_state": {"method": "r²SCAN", "program": "dft", "energy_above_hull_meV_per_atom": 0, "magnetic_order": "antiferromagnetic"}, "notes_on_the_results": {"notes": ["The remaining notes are on the crystal's structure and ground state.", "In its magnetic order, a distortion strains the crystal by up to 0.3%, which is averaged out in the structure that is given.", "Without a U, the gap in r²SCAN of a compound with moments on an open d shell can be several times too narrow."]}, "run_times": {"this_property": ["r²SCAN single point with band energies, 7 runs (16 atoms, 216 k-points, spin-polarised): from 16 s (bands at 1 k-point) to 1.7 min (bands at 320 k-points) on 16 vCPUs (AMD EPYC), summing to 6.9 min.", "BoltzTraP2, band interpolation and Boltzmann transport (16 atoms, 24 bands, 494 irreducible k-points): 29 s on 4 vCPUs (AMD EPYC).", "Together these used 1.9 vCPU-hours."]}}